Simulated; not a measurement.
{"formula": "Zr3SnS", "space_group": "Pnma", "property": "electric field gradients and quadrupole couplings", "method": {"name": "r²SCAN", "program": "dft", "known_error": "In our tests on 74 crystals, 83 quadrupole couplings of various elements lay typically 10% from the measured ones, and within 25% four times in five, though small ones can be far off."}, "notes": ["The gradients are for atoms at rest. Vzz is the tensor's principal value of largest size. A coupling is the size of eQVzz/h, for the isotope's tabulated quadrupole moment Q (Stone, IAEA, INDC(NDS)-0833, 2021). A site's number counts its element's sites in the structure's order.", "Spin–orbit coupling is left out, which can move the gradients at and beside Sn. In our tests it moved some heavy elements' by next to nothing, and Bi's in Bi₂Se₃ by over half."], "caution": "Some of these results are doubtful; see the notes after them.", "values": {"sites": {"Zr1": {"Vzz_1e21_V_per_m2": 2.67, "asymmetry": 0.93, "isotope": "91Zr", "quadrupole_coupling_size_MHz": 11.3, "highest_NQR_line_MHz": 3.04}, "Zr2": {"Vzz_1e21_V_per_m2": -3.15, "asymmetry": 0.8, "isotope": "91Zr", "quadrupole_coupling_size_MHz": 13.4, "highest_NQR_line_MHz": 3.66}, "Zr3": {"Vzz_1e21_V_per_m2": 4.75, "asymmetry": 0.66, "isotope": "91Zr", "quadrupole_coupling_size_MHz": 20.2, "highest_NQR_line_MHz": 5.65}, "Sn": {"Vzz_1e21_V_per_m2": -5.16, "asymmetry": 0.01}, "S": {"Vzz_1e21_V_per_m2": 1.58, "asymmetry": 0.66, "Vzz_axis": "along b", "isotope": "33S", "quadrupole_coupling_size_MHz": 2.66, "highest_NQR_line_MHz": 1.42}}}, "structure": {"cell": {"a": 8.195, "b": 3.755, "c": 13.5}, "sites": [["Zr", "4c", 0.0254, 0.25, 0.1137], ["Zr", "4c", 0.1545, 0.25, 0.5056], ["Zr", "4c", 0.3039, 0.25, 0.7801], ["Sn", "4c", 0.4194, 0.25, 0.1726], ["S", "4c", 0.1605, 0.25, 0.9446]], "relaxed_in": "r²SCAN", "starting_structure": "a guess, made by putting other elements into another crystal's structure, and relaxing or resizing it with learned potentials"}, "ground_state": {"method": "r²SCAN", "program": "dft", "energy_above_hull_meV_per_atom": 5, "magnetic_order": "none"}, "notes_on_the_results": {"notes": ["By Löwdin's projections, S's p orbital along the axis of Vzz holds 1.48 electrons, and the two across it 1.50 each on average. These counts move charge from anions to cations, so they compare only between sites with like neighbours, and to about 0.03 electron. In our tests an imbalance of under 0.2 electron followed the gradient poorly.", "At Zr1, Zr2, Zr3 and Sn, a coarser mesh of k-points may change the gradient by up to a quarter, or by 0.04 × 10²¹ V/m² where it is small.", "Where the asymmetry is near 1, Vzz's sign and axis say little."]}, "run_times": {"this_property": ["r²SCAN single point with electric field gradients, 2 runs (20 atoms): 19 s (468 k-points) and 20 s (210 k-points) on 16 vCPUs.", "r²SCAN single point (20 atoms, 210 k-points): 15 s on 16 vCPUs (AMD EPYC).", "Together these used 14 vCPU-minutes."]}}